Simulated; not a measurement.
{"formula": "Mg3Ni8In", "space_group": "R3m", "property": "magnetocrystalline anisotropy and orbital moments", "method": {"name": "r²SCAN with spin–orbit coupling, in the projected form, by second variation, summed by tetrahedra, without the spins' canting", "program": "dft", "known_error": "On 20 ferromagnetic metals in our tests, given their measured structures and orders, it had the measured easy direction for 16 and the anisotropy constant within a factor of two for 10, but another order can reverse its sign. r²SCAN has no unique form for spins that can tilt. On 60 random magnets with small cells, in the DFT code but with smearing, older PAW data and coarser k-meshes, the spin–orbit part in its multicollinear form, which we trust less, differed from the projected form's by a median of 21%, and had the other sign for 6."}, "notes": ["The anisotropy is for 0 K, and includes the dipolar energy. We haven't tested the orbital moments against measurements.", "An element's sites are numbered as they come in the structure."], "caution": "Some of these results are doubtful; see the notes after them.", "values": {"anisotropy_constant_MJ_per_m3": -0.038, "anisotropy_energy_meV_per_magnetic_atom": -0.0046, "easy_plane_at_right_angles_to": "c", "direction_is_clear_of_the_k_point_error": false, "spin_magnetisation_T": 0.19, "orbital_moments_μB": {"spins along c": {"Ni1": 0.025, "Ni2": 0.025, "Ni3": 0.029, "Ni4": 0.03}, "spins along a": {"Ni1": 0.031, "Ni2": 0.029, "Ni3": 0.028, "Ni4": 0.028}}}, "structure": {"cell": {"a": 4.791, "c": 23.51}, "sites": [["Mg", "3a", 0, 0, 0], ["Mg", "3a", 0, 0, 0.1243], ["Mg", "3a", 0, 0, 0.4977], ["Ni", "3a", 0, 0, 0.3114], ["Ni", "3a", 0, 0, 0.8112], ["Ni", "9b", 0.1663, 0.8337, 0.8943], ["Ni", "9b", 0.1669, 0.8331, 0.3949], ["In", "3a", 0, 0, 0.6232]], "relaxed_in": "r²SCAN", "starting_structure": "a calculated one from the Alexandria database"}, "ground_state": {"method": "r²SCAN", "program": "dft", "energy_above_hull_meV_per_atom": 20, "magnetic_order": "ferromagnetic", "kind_of_order_is_decided_in_this_method": false}, "notes_on_the_results": {"notes": ["Spin–orbit coupling is added to the collinear state by second variation. In r²SCAN the spin moments within atomic spheres are Ni1 0.34, Ni2 0.35, Ni3 0.35, Ni4 0.35 μB.", "The spins come out lying in the plane at right angles to c. Along c they cost 0.0046 meV per magnetic atom more, so K = −0.038 MJ/m³, to within about 0.051 from the k-points and how they are summed. K is too near its error, so which direction is easier isn't settled.", "In meV per magnetic atom, the energy along a less that along c is made of +0.0000 from spin–orbit coupling in second variation with smearing, −0.0046 from removing the smearing and +0.0000 from the dipolar fields between the atoms (without a sample's shape). Half the change in each element's spin–orbit energy is Mg +0.0000, Ni −0.0004, In +0.0004. That splits what two elements cause together equally between them, and would add up to the first part if second order were exact. The shares leave out what removing the smearing adds, so they are at best a rough guide to which element causes the anisotropy.", "Orbital moments are means over a site's atoms, projected on orthogonalised (Löwdin) atomic orbitals, in second variation, and positive where parallel to the atom's spin.", "The anisotropy field 2|K|/M would be 0.51 T, but no field, magnetic hardness or energy product is given as a value, since K's sign isn't settled.", "The elements' parts nearly cancel, so second variation may be far off a self-consistent result.", "The dipolar part is summed over the spin density of the run without spin–orbit coupling. It leaves out each atom's field on itself, taking an atom to be all the points that lie nearest to it.", "In its projected form, r²SCAN sees the spin density only along the direction that is being tested, so a tilt of the spins away from that direction has no exchange field. Symmetry lets the spins cant when they lie along some of these directions. The projected form leaves out the energy of that canting, which can exceed the whole anisotropy, and reverse its sign.", "By the DFT code's own check, second variation's spin–orbit part may be off even in sign, through terms of higher order in the coupling or too coarse a k-mesh.", "The finest k-mesh has 6,912 points. The directions' energies are summed on it by tetrahedra, which have no smearing but converge more slowly with the k-mesh. The density, the spin and orbital moments and the elements' shares have a Gaussian smearing of 0.1 eV. The PAW data and the cutoff, of 528 eV, are the defaults of the DFT code.", "The remaining notes are on the crystal's structure and ground state.", "The magnetic order is undecided, since the lowest states are too close to rank with confidence. DFT often gives a metal weak moments that the real one lacks, so this one's may not be real."]}, "run_times": {"this_property": ["r²SCAN single point (12 atoms, 256 k-points, spin-polarised): 47 s on 4 vCPUs (Intel Xeon).", "NumPy and SciPy, dipolar sum over the spin density: 5 s on 4 vCPUs (Intel Xeon).", "r²SCAN single point with force-theorem magnetic anisotropy, continued from the converged state, 2 runs (12 atoms, 256 k-points, spin-polarised): 6.0 min (2,048-point k-mesh for the non-self-consistent bands) and 16 min (6,912-point k-mesh for the non-self-consistent bands) on 4 vCPUs (Intel Xeon).", "Together these used 91 vCPU-minutes."]}}